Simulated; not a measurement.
{"formula": "C3H12Li2N6O7S", "space_group": "C2/c", "property": "band gap", "method": {"name": "HSE06, without phonons or spin–orbit coupling, but for the values that name the coupling", "program": "dft"}, "structure": {"cell": {"a": 17.01, "b": 9.178, "c": 7.678, "beta": 112.79}, "sites": [["Li", "8f", 0.0707, 0.1923, 0.1695], ["C", "4e", 0, 0.4586, 0.25], ["C", "8f", 0.2455, 0.3312, 0.2362], ["O", "4e", 0, 0.3219, 0.25], ["O", "8f", 0.0042, 0.1755, 0.9093], ["O", "8f", 0.0771, 0.0121, 0.3059], ["O", "8f", 0.176, 0.2907, 0.243], ["N", "8f", 0.0639, 0.4646, 0.7306], ["N", "8f", 0.1796, 0.209, 0.6285], ["N", "8f", 0.247, 0.4159, 0.0949], ["H", "8f", 0.0522, 0.3593, 0.6865], ["H", "8f", 0.1043, 0.4753, 0.1912], ["H", "8f", 0.1248, 0.1588, 0.617], ["H", "8f", 0.1816, 0.2478, 0.5066], ["H", "8f", 0.1915, 0.433, 0.9839], ["H", "8f", 0.1967, 0.0496, 0.9073], ["S", "4e", 0, 0.9194, 0.25]], "relaxed_in": "r²SCAN+rVV10", "starting_structure": "a calculated one from the Materials Project"}, "values": {"band_gap_eV": 7.1, "gap_type": "direct", "valence_top_at": "Γ", "conduction_bottom_at": "Γ", "least_direct_gap_eV": 7.1, "band_gap_with_spin_orbit_eV": 7.1}, "ground_state": {"method": "r²SCAN+rVV10", "program": "dft", "energy_above_hull_meV_per_atom": 2, "band_gap_eV": 5.95, "magnetic_order": "none"}, "notes_on_the_results": {"notes": ["Spin–orbit coupling doesn't change the gap in r²SCAN on this structure, and so is taken not to change HSE06's."], "on_the_method": {"known_error": "In our tests on 19 crystals other than halides to which it gave over 6 eV, HSE06 missed the measured gap, mostly an edge of absorption, by 0.65 eV on average, and was usually too narrow."}}, "run_times": {"this_property": ["HSE06 single point with band energies (62 atoms, 12 k-points, bands at 3 k-points): 40 s on 16 vCPUs (AMD EPYC).", "r²SCAN single point, 2 runs (62 atoms): 9 s (24 k-points) and 18 s (75 k-points) on 16 vCPUs (AMD EPYC).", "r²SCAN single point with band energies, 3 runs (62 atoms, 24 k-points): from 12 s (bands at 22 k-points) to 30 s (bands at 65 k-points) on 16 vCPUs (AMD EPYC), summing to 58 s.", "r²SCAN+SOC single point with band energies (62 atoms, 24 k-points, with a search for the band edges over many further k-points): 34 s on 16 vCPUs (AMD EPYC).", "Together these used 42 vCPU-minutes.", "Of these, the runs added for a study of the band edges with spin–orbit coupling (methods run: r²SCAN, r²SCAN+SOC) used 32 vCPU-minutes.", "A calculation may also rest on runs that weren't added for it."]}}